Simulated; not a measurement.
{"formula": "Mn6O7F5", "space_group": "P1", "property": "electric field gradients and quadrupole couplings", "method": {"name": "r²SCAN+U (U = 1.7 eV on Mn)", "program": "dft", "known_error": "In our tests on 74 crystals, none a known magnet or with a U, 83 quadrupole couplings lay typically 10% from the measured ones, but small ones can be far off, and in four salts with nearly degenerate d orbitals Fe's Mössbauer splittings were mostly 1.6 to 3 times too large."}, "notes": ["The gradients are for atoms at rest. Vzz is the tensor's principal value of largest size. A coupling is the size of eQVzz/h, for the isotope's tabulated quadrupole moment Q (Stone, IAEA, INDC(NDS)-0833, 2021). A site's number counts its element's sites in the structure's order.", "The gradients are those of the magnetic state, whose order, uneven filling of the orbitals or slight distortion can give a site a gradient or an asymmetry that the structure's symmetry forbids. Where it makes a site's atoms differ, the largest is given. An NQR line leaves out the hyperfine field of that order, which would split it.", "The remaining notes are on the crystal's structure and ground state.", "In our tests on oxides, the gap in r²SCAN with a U missed measured ones by 0.5 eV on average, and was about as often too wide as too narrow.", "r²SCAN+U can choose the wrong magnetic order, or give one to a crystal that really has none."], "caution": "Some of these results are doubtful; see the notes after them.", "structure": {"cell": {"a": 4.747, "b": 5.646, "c": 7.511, "alpha": 83.87, "beta": 85.52, "gamma": 81.77}, "sites": [["Mn", "1a", 0, 0, 0], ["Mn", "1a", 0.0057, 0.3449, 0.6627], ["Mn", "1a", 0.5068, 0.1806, 0.3281], ["Mn", "1a", 0.5013, 0.8424, 0.6594], ["Mn", "1a", 0.5304, 0.5279, 0.0031], ["Mn", "1a", 0.997, 0.6782, 0.3201], ["O", "1a", 0.3055, 0.1426, 0.5616], ["O", "1a", 0.3051, 0.8079, 0.8927], ["O", "1a", 0.3196, 0.4825, 0.2274], ["O", "1a", 0.702, 0.5446, 0.7631], ["O", "1a", 0.6975, 0.8806, 0.4293], ["O", "1a", 0.7158, 0.2208, 0.0979], ["O", "1a", 0.8355, 0.7445, 0.0969], ["F", "1a", 0.1854, 0.6449, 0.5458], ["F", "1a", 0.1792, 0.283, 0.8917], ["F", "1a", 0.2015, 0.9937, 0.2024], ["F", "1a", 0.8149, 0.3722, 0.4418], ["F", "1a", 0.8176, 0.037, 0.7852]], "relaxed_in": "r²SCAN+U (U = 1.7 eV on Mn)", "starting_structure": "a calculated one from the Materials Project"}, "values": {"sites": {"Mn1": {"Vzz_1e21_V_per_m2": -6.42, "asymmetry": 0.98, "isotope": "55Mn", "quadrupole_coupling_size_MHz": 51.2, "highest_NQR_line_MHz": 13.6}, "Mn2": {"Vzz_1e21_V_per_m2": 1.69, "asymmetry": 0.06, "Vzz_axis": "towards a neighbouring F", "isotope": "55Mn", "quadrupole_coupling_size_MHz": 13.5, "highest_NQR_line_MHz": 4.04}, "Mn3": {"Vzz_1e21_V_per_m2": -3.5, "asymmetry": 0.59, "Vzz_axis": "at 34° to its shortest bond (to O)", "isotope": "55Mn", "quadrupole_coupling_size_MHz": 27.9, "highest_NQR_line_MHz": 7.9}, "Mn4": {"Vzz_1e21_V_per_m2": -3.56, "asymmetry": 0.34, "Vzz_axis": "at 38° to its shortest bond (to O)", "isotope": "55Mn", "quadrupole_coupling_size_MHz": 28.4, "highest_NQR_line_MHz": 8.34}, "Mn5": {"Vzz_1e21_V_per_m2": -3.21, "asymmetry": 0.32, "Vzz_axis": "at 35° to its shortest bond (to O)", "isotope": "55Mn", "quadrupole_coupling_size_MHz": 25.6, "highest_NQR_line_MHz": 7.53}, "Mn6": {"Vzz_1e21_V_per_m2": -3.23, "asymmetry": 0.3, "Vzz_axis": "towards a neighbouring O", "isotope": "55Mn", "quadrupole_coupling_size_MHz": 25.8, "highest_NQR_line_MHz": 7.6}, "O1": {"Vzz_1e21_V_per_m2": -8.34, "asymmetry": 0.34, "isotope": "17O", "quadrupole_coupling_size_MHz": 5.16, "highest_NQR_line_MHz": 1.51}, "O2": {"Vzz_1e21_V_per_m2": -9.02, "asymmetry": 0.52, "isotope": "17O", "quadrupole_coupling_size_MHz": 5.58, "highest_NQR_line_MHz": 1.6}, "O3": {"Vzz_1e21_V_per_m2": -8.33, "asymmetry": 0.19, "isotope": "17O", "quadrupole_coupling_size_MHz": 5.16, "highest_NQR_line_MHz": 1.54}, "O4": {"Vzz_1e21_V_per_m2": -8.19, "asymmetry": 0.36, "isotope": "17O", "quadrupole_coupling_size_MHz": 5.07, "highest_NQR_line_MHz": 1.49}, "O5": {"Vzz_1e21_V_per_m2": -8.18, "asymmetry": 0.22, "isotope": "17O", "quadrupole_coupling_size_MHz": 5.07, "highest_NQR_line_MHz": 1.5}, "O6": {"Vzz_1e21_V_per_m2": -9.01, "asymmetry": 0.52, "isotope": "17O", "quadrupole_coupling_size_MHz": 5.58, "highest_NQR_line_MHz": 1.6}, "O7": {"Vzz_1e21_V_per_m2": -12.3, "asymmetry": 0.63, "isotope": "17O", "quadrupole_coupling_size_MHz": 7.61, "highest_NQR_line_MHz": 2.14}, "F1": {"Vzz_1e21_V_per_m2": -8.94, "asymmetry": 0.51}, "F2": {"Vzz_1e21_V_per_m2": -10.2, "asymmetry": 0.27}, "F3": {"Vzz_1e21_V_per_m2": 12.8, "asymmetry": 0.59}, "F4": {"Vzz_1e21_V_per_m2": -8.75, "asymmetry": 0.74}, "F5": {"Vzz_1e21_V_per_m2": 10.2, "asymmetry": 0.98}}}, "ground_state": {"method": "r²SCAN+U", "program": "dft", "energy_above_hull_meV_per_atom": 28, "magnetic_order": "antiferromagnetic"}, "notes_on_the_results": {"notes": ["By Löwdin's projections, Mn1's d orbitals hold 4.90 electrons, and dxy + dx²−y² − (dxz + dyz)/2 − dz² is −0.10, with z along the axis of Vzz; Mn3's d orbitals hold 4.98 electrons, and dxy + dx²−y² − (dxz + dyz)/2 − dz² is +0.17, with z along the axis of Vzz; Mn4's d orbitals hold 5.00 electrons, and dxy + dx²−y² − (dxz + dyz)/2 − dz² is +0.18, with z along the axis of Vzz. These counts move charge from anions to cations, so they compare only between sites with like neighbours, and to about 0.03 electron. A positive imbalance makes Vzz more positive, but uneven p orbitals, which aren't counted, often outweigh it.", "Where the asymmetry is near 1, Vzz's sign and axis say little.", "The remaining notes are on the crystal's structure and ground state.", "The electrons with a U may settle in several states, and this is the lowest that a search found in this cell."]}, "run_times": {"this_property": ["r²SCAN+U single point with electric field gradients (36 atoms, 96 k-points, spin-polarised): 1.7 min on 16 vCPUs (AMD EPYC).", "r²SCAN+U single point (36 atoms, 96 k-points, spin-polarised): 1.9 min on 16 vCPUs (AMD EPYC).", "Together these used 58 vCPU-minutes."]}}